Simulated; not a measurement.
{"material": "Fm-3m TiN(100) on Fm-3m Rh(100)", "family": "joints between two conductors", "design": {"substrate": "Rh", "film": "TiN", "fit": 1}, "method": "One abrupt interface between two stoichiometric slabs in vacuum, at 0 K, with the film strained to the substrate. Indices are on the axes of each space group's standard setting. Each crystal was relaxed beforehand in r²SCAN+rVV10 in VASP. The learned potential PET-MAD ranked its faces and endings, and with D3 chose the arrangement, and but for magnetic metals and some other magnets set the film's thinning and inner displacements and each slab's far face, which DFT holds as they are. r²SCAN+rVV10 in our DFT code (PAW, 480 eV, dipole correction) relaxed up to 6 Å on each side of the interface, and the same atoms of each slab alone, for up to three pairs of endings. The values are those of the pair with the highest work of separation less the cost of its two cuts, which is the potential's less what the bare slabs gain in DFT.", "check_against_measurements": {"summary": "The works were compared with published values for 30 pairs. The 6 pairs of solid elements, whose values rest on estimated surface energies, were 0.27 J/m² off (root mean square), but the 24 of a metal on a carbide, nitride or boride, mostly measured as liquid drops and then raised by 28% (the median by which the solid metals' calculated surface energies exceed their liquids' measured surface tensions), were 1.3 J/m² too high on average, and their differences hardly beat predicting none (1.15 against 1.26 J/m²). The work functions of 41 faces, nearly all of elements, were 0.31 eV off, and 0.11 eV too low on average. Works between other compounds, and the distance, are unchecked. About a fifth of the library was added after this comparison: most of its magnets, ordered alloys and semimetals, every crystal of over 24 atoms, and those with Pr, Nd or a noble gas.", "properties": {"work of separation": {"bar": "missed, with an error in a change of 1.18 J/m², against a bar of 0.45 and 1.44 for predicting no change", "least_change_taken_as_resolved": "1.45 J/m²"}, "contact potential": {"bar": "missed, with an error in a change of 0.41 eV, against a bar of 0.30 and 0.82 for predicting no change", "least_change_taken_as_resolved": "0.45 eV"}}}, "warnings": ["Nothing tests whether the two crystals would react, or whether this interface could be grown. Other faces, endings or oxygen contents can give very different values."], "substrate": {"formula": "Rh", "space_group": "Fm-3m", "lattice_lengths_A": [3.795, 3.795, 3.795], "face": "(100)", "cells_in_the_ending": 1, "outer_planes_before_relaxing": "Rh, Rh at 1.9 Å", "bare_work_function_eV": 5.17}, "film": {"formula": "TiN", "space_group": "Fm-3m", "lattice_lengths_A": [4.233, 4.233, 4.233], "face": "(100)", "cells_in_the_ending": 1, "outer_planes_before_relaxing": "TiN, TiN at 2.1 Å", "note": "The lattice lengths are the unstrained crystal's, and the bare levels the strained film's.", "bare_work_function_eV": 2.8}, "fit": "4 cells of TiN(100) on 5 of Rh(100), with [01-1] along [01-3], in 36.0 Å² and 83 atoms; the film is strained by +0.2% and +0.2% in the plane and +0.1% along its normal", "values": {"work_of_separation_J_per_m2": 3.03, "shortest_distance_across_A": 2.19, "contact_potential_eV": -2.37}, "standard_errors": {}, "definitions": {"work_of_separation_J_per_m2": "The energy to part the interface into two relaxed slabs, with the film still strained.", "shortest_distance_across_A": "The shortest distance between an atom of the substrate and one of the film.", "contact_potential_eV": "The film's work function less the substrate's, on the bare faces that join."}, "search": ["the learned potential PET-MAD, with D3's dispersion, relaxed 32 placings, and has a work of separation of 2.97 J/m² for this one", "TiN ends, before relaxing and in one cell of its face, in TiN, TiN at 2.1 Å"], "other_endings": [], "bonding": "shortest distance across 2.19 Å (N–Rh, the film's atom first); contacts within 1.17 times their covalent radii and 0.7 Å of both atoms' shortest: N–Rh 11.1 per nm² at 2.19 Å, Ti–Rh 25.0 per nm² at 2.40–2.75 Å", "structure": {"cell_A": [[2.683, 5.366, 0.0], [-5.366, 2.683, 0.0], [0.0, 0.0, 38.4]], "symbols": "Rh Rh Rh Rh Rh Rh Rh Rh Rh Rh Rh Rh Rh Rh Rh Rh Rh Rh Rh Rh Rh Rh Rh Rh Rh Rh Rh Rh Rh Rh Rh Rh Rh Rh Rh Ti N Ti N Ti N Ti N Ti N Ti N Ti N Ti N Ti N Ti N Ti N Ti N Ti N Ti N Ti N Ti N Ti N Ti N Ti N Ti N Ti N Ti N Ti N Ti N", "substrate_atoms": 35, "positions_from_the_learned_potential_A": [[0.01, 5.36, 7.2], [-1.34, 4.02, 9.0], [-2.68, 2.68, 10.9], [-1.34, 4.02, 12.79], [-2.69, 2.69, 14.68], [-1.34, 4.02, 16.59], [-2.77, 2.77, 18.56], [-2.68, 2.68, 7.2], [-1.34, 6.71, 9.0], [-2.68, 5.37, 10.9], [-1.34, 6.71, 12.79], [-2.68, 5.37, 14.68], [-1.29, 6.67, 16.55], [-2.6, 5.45, 18.55], [-2.68, 5.36, 7.2], [-4.02, 4.02, 9.0], [-5.37, 2.68, 10.9], [-4.02, 4.02, 12.79], [-0.0, 0.0, 14.71], [-3.99, 4.08, 16.55], [2.68, 5.36, 18.19], [-2.68, 8.05, 7.2], [1.34, 4.02, 9.0], [0.0, 2.68, 10.9], [1.34, 4.02, 12.79], [-0.01, 2.68, 14.68], [1.3, 3.97, 16.55], [-0.09, 2.59, 18.55], [0.01, 2.68, 7.2], [-1.34, 1.34, 9.0], [0.0, 5.37, 10.9], [-1.34, 1.34, 12.79], [0.0, 5.36, 14.68], [-1.39, 1.38, 16.55], [0.08, 5.28, 18.55], [-0.67, 2.0, 31.02], [0.01, 6.7, 31.2], [0.0, 6.7, 29.03], [-0.66, 2.0, 29.05], [-0.67, 2.01, 26.95], [0.01, 6.7, 26.92], [0.0, 6.7, 24.81], [-0.67, 2.0, 24.83], [-0.66, 2.01, 22.74], [0.0, 6.7, 22.7], [0.0, 6.7, 20.64], [-0.64, 2.01, 20.61], [0.68, 4.69, 31.02], [-1.34, 4.02, 31.2], [-1.34, 4.02, 29.03], [0.68, 4.69, 29.05], [0.67, 4.69, 26.95], [-1.34, 4.02, 26.92], [-1.34, 4.02, 24.81], [0.67, 4.69, 24.83], [0.67, 4.69, 22.74], [-1.34, 4.01, 22.66], [-1.34, 4.02, 20.5], [0.67, 4.71, 20.61], [-3.35, 3.35, 31.02], [-2.68, 8.04, 31.2], [-2.68, 8.04, 29.03], [-3.35, 3.35, 29.05], [-3.35, 3.35, 26.95], [-2.68, 8.04, 26.92], [-2.68, 8.04, 24.82], [-3.35, 3.34, 24.83], [-3.34, 3.34, 22.74], [-2.68, 8.04, 22.69], [-2.68, 8.04, 20.56], [-3.35, 3.32, 20.62], [-2.01, 6.03, 31.02], [-4.02, 5.36, 31.2], [-4.02, 5.36, 29.03], [-2.01, 6.03, 29.05], [-2.01, 6.03, 26.95], [-4.02, 5.36, 26.92], [-4.02, 5.36, 24.81], [-2.01, 6.03, 24.83], [-2.02, 6.02, 22.74], [-4.02, 5.36, 22.7], [-4.02, 5.36, 20.64], [-2.03, 6.03, 20.62]], "relaxed_positions_A": [[0.01, 5.36, 7.2], [-1.34, 4.02, 9.0], [-2.68, 2.68, 10.9], [-1.34, 4.02, 12.79], [-2.68, 2.69, 14.68], [-1.34, 4.02, 16.59], [-2.79, 2.79, 18.59], [-2.68, 2.68, 7.2], [-1.34, 6.71, 9.0], [-2.68, 5.37, 10.9], [-1.34, 6.71, 12.79], [-2.68, 5.37, 14.68], [-1.29, 6.68, 16.55], [-2.58, 5.47, 18.59], [-2.68, 5.36, 7.2], [-4.02, 4.02, 9.0], [-5.37, 2.68, 10.9], [-4.02, 4.02, 12.79], [0.0, -0.0, 14.7], [-4.0, 4.07, 16.55], [2.68, 5.37, 18.17], [-2.68, 8.05, 7.2], [1.34, 4.02, 9.0], [0.0, 2.68, 10.9], [1.34, 4.02, 12.79], [-0.01, 2.68, 14.68], [1.31, 3.97, 16.55], [-0.1, 2.58, 18.59], [0.01, 2.68, 7.2], [-1.34, 1.34, 9.0], [0.0, 5.37, 10.9], [-1.34, 1.34, 12.79], [0.0, 5.36, 14.68], [-1.39, 1.37, 16.55], [0.11, 5.26, 18.59], [-0.67, 2.01, 31.06], [0.0, 6.7, 31.24], [0.0, 6.7, 29.06], [-0.67, 2.01, 29.08], [-0.67, 2.01, 26.99], [0.0, 6.7, 26.96], [0.0, 6.7, 24.84], [-0.67, 2.01, 24.87], [-0.66, 2.01, 22.77], [0.0, 6.7, 22.72], [0.0, 6.7, 20.66], [-0.64, 2.01, 20.63], [0.67, 4.69, 31.06], [-1.34, 4.02, 31.24], [-1.34, 4.02, 29.06], [0.68, 4.69, 29.08], [0.67, 4.69, 26.99], [-1.34, 4.02, 26.96], [-1.34, 4.02, 24.85], [0.67, 4.69, 24.87], [0.67, 4.7, 22.77], [-1.34, 4.02, 22.7], [-1.34, 4.02, 20.57], [0.67, 4.72, 20.63], [-3.35, 3.35, 31.06], [-2.68, 8.04, 31.24], [-2.68, 8.04, 29.06], [-3.35, 3.35, 29.08], [-3.35, 3.35, 26.99], [-2.68, 8.04, 26.96], [-2.68, 8.04, 24.85], [-3.35, 3.35, 24.87], [-3.35, 3.34, 22.77], [-2.68, 8.04, 22.72], [-2.68, 8.04, 20.57], [-3.35, 3.32, 20.63], [-2.01, 6.03, 31.06], [-4.02, 5.36, 31.24], [-4.02, 5.36, 29.06], [-2.01, 6.03, 29.08], [-2.01, 6.03, 26.99], [-4.02, 5.36, 26.96], [-4.02, 5.36, 24.84], [-2.01, 6.03, 24.87], [-2.02, 6.03, 22.77], [-4.02, 5.36, 22.72], [-4.02, 5.36, 20.66], [-2.04, 6.03, 20.63]], "largest_force_eV_per_A": 0.017}, "run_times": ["structure search with the learned potential PET-MAD and D3 (83 atoms): 141 s on 16 vCPUs (AMD EPYC).", "r²SCAN+rVV10 relaxation of a slab in our DFT code, 3 runs (35 to 83 atoms): 35 to 240 s each on 16 vCPUs (AMD EPYC).", "r²SCAN+rVV10 single point of a slab in our DFT code, 3 runs (35 to 83 atoms): 29 to 142 s each on 16 vCPUs (AMD EPYC)."]}